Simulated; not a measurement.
{"formula": "VFe2Co", "space_group": "F-43m", "property": "magnetocrystalline anisotropy and orbital moments", "method": {"name": "r²SCAN with spin–orbit coupling, by second variation with a local stand-in for r²SCAN's exchange–correlation kernel in the spins' response", "program": "dft", "known_error": "We haven't tested its orbital moments against measurements."}, "notes": ["Orbital moments are means over a site's atoms, within atomic spheres, in second variation, and positive where parallel to the atom's spin.", "The finest k-mesh has 729 points, with 40 empty bands and a smearing of 0.1 eV.", "The remaining notes are on the crystal's structure and ground state.", "r²SCAN puts the magnetic metals Cr, Fe and Co too low in energy beside many of their compounds, so one that has been made can seem unstable, most of all where that element is among its competing phases.", "r²SCAN can give a metal moments that are too large, or that the real one lacks, and can choose the wrong order."], "values": {"anisotropy_constant_MJ_per_m3": null, "spin_magnetisation_T": 1.42, "orbital_moments_μB": {"spins along a": {"V": -0.016, "Fe1": 0.043, "Fe2": 0.033, "Co": 0.059}}}, "structure": {"cell": {"a": 5.733}, "sites": [["V", "4a", 0, 0, 0], ["Fe", "4b", 0.5, 0.5, 0.5], ["Fe", "4c", 0.25, 0.25, 0.25], ["Co", "4d", 0.75, 0.75, 0.75]], "relaxed_in": "r²SCAN", "starting_structure": "a calculated one from the Open Quantum Materials Database"}, "ground_state": {"method": "r²SCAN", "program": "dft", "energy_above_hull_meV_per_atom": 70, "magnetic_order": "ferrimagnetic"}, "notes_on_the_results": {"notes": ["In the calculated order, spins are opposed in all of the Co–V pairs at 2.48 Å and in none of the Fe1–Fe2 pairs at 2.48 Å. An element's sites are numbered as they come in the structure. The real crystal's pattern can be another.", "Spin–orbit coupling is added to the collinear state by second variation. In r²SCAN the spin moments within atomic spheres are V −0.81, Fe1 2.97, Fe2 2.29, Co 1.74 μB.", "The crystal and its order are cubic, so to second order in the coupling no direction is favoured. The fourth-order constant that is left isn't calculated. In a metal it is usually some hundredths of a MJ/m³, but can be much more where an atom has a large orbital moment."]}, "run_times": {"this_property": ["r²SCAN single point with force-theorem magnetic anisotropy (4 atoms, 9×9×9 k-mesh, spin-polarised): 14 s on 4 vCPUs (AMD EPYC)."]}}